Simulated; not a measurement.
{"formula": "Ba8In2Ga", "space_group": "C2/m", "property": "electric field gradients and quadrupole couplings", "method": {"name": "r²SCAN", "program": "dft", "known_error": "In our tests on 74 crystals, none a known magnet or with a U, 83 quadrupole couplings lay typically 10% from the measured ones, but small ones can be far off, and in four salts with nearly degenerate d orbitals Fe's Mössbauer splittings were mostly 1.6 to 3 times too large."}, "notes": ["The gradients are for atoms at rest. Vzz is the tensor's principal value of largest size. A coupling is the size of eQVzz/h, for the isotope's tabulated quadrupole moment Q (Stone, IAEA, INDC(NDS)-0833, 2021). A site's number counts its element's sites in the structure's order.", "Spin–orbit coupling is left out, which can move the gradients at and beside In. In our tests it moved some heavy elements' by next to nothing, and Bi's in Bi₂Se₃ by over half.", "The gradients are those of the magnetic state, whose order, uneven filling of the orbitals or slight distortion can give a site a gradient or an asymmetry that the structure's symmetry forbids. Where it makes a site's atoms differ, the largest is given. An NQR line leaves out the hyperfine field of that order, which would split it."], "caution": "Some of these results are doubtful; see the notes after them.", "structure": {"cell": {"a": 21.217, "b": 6.051, "c": 8.301, "beta": 108.82}, "sites": [["Ba", "4i", 0.0975, 0, 0.4294], ["Ba", "4i", 0.1607, 0, 0.952], ["Ba", "4i", 0.2942, 0, 0.7035], ["Ba", "4i", 0.4735, 0, 0.2051], ["In", "4i", 0.3173, 0, 0.3014], ["Ga", "2a", 0, 0, 0]], "relaxed_in": "r²SCAN", "starting_structure": "a calculated one from the Alexandria database"}, "values": {"sites": {"Ba1": {"Vzz_1e21_V_per_m2": 6.68, "asymmetry": 0.77, "isotope": "137Ba", "quadrupole_coupling_size_MHz": 38.1, "highest_NQR_line_MHz": 20.8}, "Ba2": {"Vzz_1e21_V_per_m2": -5.29, "asymmetry": 0.41, "isotope": "137Ba", "quadrupole_coupling_size_MHz": 30.2, "highest_NQR_line_MHz": 15.5}, "Ba3": {"Vzz_1e21_V_per_m2": 1.86, "asymmetry": 0.55, "isotope": "137Ba", "quadrupole_coupling_size_MHz": 10.6, "highest_NQR_line_MHz": 5.57}, "Ba4": {"Vzz_1e21_V_per_m2": 6.33, "asymmetry": 0.6, "isotope": "137Ba", "quadrupole_coupling_size_MHz": 36.1, "highest_NQR_line_MHz": 19.1}, "In": {"Vzz_1e21_V_per_m2": -8.04, "asymmetry": 0.61, "isotope": "115In", "quadrupole_coupling_size_MHz": 150, "highest_NQR_line_MHz": 24.2}, "Ga": {"Vzz_1e21_V_per_m2": 2.45, "asymmetry": 0.05, "Vzz_axis": "at 26° to its shortest bond (to Ba)", "isotope": "69Ga", "quadrupole_coupling_size_MHz": 10.1, "highest_NQR_line_MHz": 5.07}}}, "ground_state": {"method": "r²SCAN", "program": "dft", "energy_above_hull_meV_per_atom": 0, "magnetic_order": "ferromagnetic"}, "notes_on_the_results": {"notes": ["By Löwdin's projections, Ga's p orbital along the axis of Vzz holds 0.76 electrons, and the two across it 0.81 each on average. These counts move charge from anions to cations, so they compare only between sites with like neighbours, and to about 0.03 electron. In our tests an imbalance of under 0.2 electron followed the gradient poorly.", "At Ba1, Ba2, Ba3, Ba4 and In, a coarser mesh of k-points may change the gradient by up to a quarter, or by 0.04 × 10²¹ V/m² where it is small.", "The remaining notes are on the crystal's structure and ground state.", "DFT often gives a metal weak moments that the real one lacks, so this one's may not be real."]}, "run_times": {"this_property": ["r²SCAN single point with electric field gradients, 2 runs (11 atoms, spin-polarised): 74 s (200 k-points) and 2.5 min (384 k-points) on 16 vCPUs (AMD EPYC).", "r²SCAN single point (11 atoms, 200 k-points, spin-polarised): 88 s on 16 vCPUs (AMD EPYC).", "Together these used 83 vCPU-minutes."]}}